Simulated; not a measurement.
{"formula": "SrPtSn2Ge", "space_group": "I4mm", "property": "Bader charges", "method": {"name": "r²SCAN, with Bader's analysis of the density", "program": "our DFT code", "known_error": "In our tests on over 100 crystals, our DFT code's and VASP's mean charges of an element differed by 0.01 e in the median, and by about 0.3 e at most, in perchlorates, where our DFT code's match a calculation with all the electrons."}, "notes": ["A Bader charge is not an oxidation state: in a salt it's usually smaller, and in an alloy it also counts how the atoms share the space.", "Our own script averages the atoms' charges, and gives any maximum of the density on a bond between two like atoms of a non-metal or metalloid to those atoms.", "Electrons between the atoms, as in an electride, count as an atom's unless the density has a maximum there.", "The values leave out spin–orbit coupling."], "values": {"mean_charges_e": {"Sr": 1.43, "Pt": -1.38, "Sn": 0.19, "Ge": -0.44}, "mean_basin_volumes_Å3": {"Sr": 19.9, "Pt": 28.0, "Sn": 24.6, "Ge": 23.9}}, "structure": {"cell": {"a": 4.724, "c": 10.843}, "sites": [["Sr", "2a", 0, 0, 0], ["Pt", "2a", 0, 0, 0.3606], ["Sn", "4b", 0, 0.5, 0.243], ["Ge", "2a", 0, 0, 0.5843]], "relaxed_in": "r²SCAN", "starting_structure": "a calculated one from the Open Quantum Materials Database"}, "ground_state": {"method": "r²SCAN", "program": "our DFT code", "energy_above_hull_meV_per_atom": 0, "magnetic_order": "none"}, "run_times": {"this_property": ["Our DFT code, r²SCAN single point with Bader charges (5 atoms, 864 k-points): 23 s on 4 vCPUs (AMD EPYC)."]}}